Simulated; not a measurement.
{"formula": "CoPt5Zn4", "space_group": "P4/mmm", "property": "orbital make-up of the electronic states", "method": {"name": "r²SCAN, with Löwdin's projections of the states", "program": "our DFT code", "known_error": "In our tests on 61 crystals, our DFT code and VASP agreed within 0.05 eV on a centre and 1 point on a share nine times in ten, but another choice of orbitals often changes a share by 10 to 60% of itself, and typically moves a centre by 0.1 eV, or by 0.3 for an early metal's d and 0.7 for a metal's p."}, "notes": ["Our DFT code projects the states on free atoms' orbitals, made orthogonal by Löwdin's method, and our own script averages over energy, so counts and shares are approximate.", "A shell's centre is the mean energy of the middle 80% of its filled states, over all its element's atoms, and its marks are the means around their 10% and 90% points. Its count includes its share of the bonds, so a formally empty shell has one too.", "In our tests against measurement (in arXiv:1505.05245 and arXiv:2007.11150), r²SCAN put the d states of Zn and Cd 1.6 to 3.2 eV too high.", "Energies are from the Fermi level, and states are counted down to −12 eV, or −17 for Zn 3d. A shell may have gaps between its marks, so its centre is a mean and needn't be a level. Weight in a distant band can pull a mark far out, and the centre too.", "Densities of states are of both spins, and are converged to about 5%, except beside narrow peaks and in dips. Those at the Fermi level are averaged over about 0.1 eV, so beside a steep edge they take in its tail.", "The rest of the states lies in shells that aren't named, such as most elements' outer s, or in no orbital, as between the atoms. Most metals' empty p shells aren't projected on, so their neighbours' counts and shares take in part of that weight.", "These states are calculated without spin–orbit coupling, which would split Pt 5d.", "The remaining notes are on the crystal's structure and ground state.", "r²SCAN puts the magnetic metals Cr, Fe and Co too low in energy beside many of their compounds, so one that has been made can seem unstable, most of all where that element is among its competing phases.", "r²SCAN can give a metal moments that are too large, or that the real one lacks, and can choose the wrong order."], "caution": "The crystal's structure or ground state is in some doubt; see the notes after the results.", "values": {"filled_shells": {"Co 3d": {"electrons_per_atom": 7.6, "centre_eV": -2.71, "lower_mark_eV": -5.1, "upper_mark_eV": -0.6}, "Pt 5d": {"electrons_per_atom": 9.3, "centre_eV": -3.43, "lower_mark_eV": -6.1, "upper_mark_eV": -1.5}, "Zn 3d": {"electrons_per_atom": 10.0, "centre_eV": -7.4, "lower_mark_eV": -7.9, "upper_mark_eV": -6.2}}, "mean_states_per_eV_per_atom_in_ranges_from_the_fermi_level": {"−1.5 to 0 eV": 0.55, "−0.3 to 0 eV": 0.36, "0 to 0.3 eV": 0.3, "0 to 1.5 eV": 0.35}, "shares_at_the_fermi_level_percent": {"Pt 5d": 32, "Co 3d": 31, "Zn 3d": 1, "the rest": 36}}, "structure": {"cell": {"a": 2.816, "c": 17.664}, "sites": [["Co", "1a", 0, 0, 0], ["Pt", "1d", 0.5, 0.5, 0.5], ["Pt", "2h", 0.5, 0.5, 0.0982], ["Pt", "2h", 0.5, 0.5, 0.2995], ["Zn", "2g", 0, 0, 0.1989], ["Zn", "2g", 0, 0, 0.3997]], "relaxed_in": "r²SCAN", "starting_structure": "a calculated one from the Alexandria database"}, "ground_state": {"method": "r²SCAN", "program": "our DFT code", "energy_above_hull_meV_per_atom": 11, "magnetic_order": "ferromagnetic", "kind_of_order_is_decided_in_this_method": false}, "notes_on_the_results": {"notes": ["Within 1.5 eV of the Fermi level the density of states, per eV and atom and averaged over about 0.1 eV, is highest (1.05) at the lower end of that range. Within 1.5 eV of the Fermi level it is lowest (0.30) at +0.10 eV.", "The remaining notes are on the crystal's structure and ground state.", "The magnetic order is undecided, since the lowest states are too close to rank with confidence."]}, "run_times": {"this_property": ["Our DFT code, r²SCAN single point with density of states (10 atoms, 507 k-points, 2,116-point k-mesh for the density of states, spin-polarised): 46 s on 16 vCPUs (AMD EPYC)."]}}